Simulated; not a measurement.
{"formula": "CaIr(BO3)2", "space_group": "R-3", "property": "band gap and magnetic moments under pressure", "method": {"name": "r²SCAN, from cells of slightly less and more volume with the shape and atoms relaxed, at 0 K", "program": "The DFT code (and the DFT code for the ground state's spin–orbit coupling)", "known_error": "In our tests of r²SCAN on nine mostly stiff crystals without moments, the gap's dE/d ln V was on average 1.0 eV from the measured one and its dE/dP 7 meV per GPa, though a soft crystal's error per GPa can be many times that, and those tests say nothing of a magnet's slopes."}, "notes": ["The slopes leave out spin–orbit coupling, which can change them.", "The remaining notes are on the crystal's structure and ground state.", "The magnetic orders were compared without spin–orbit coupling, which is strong on Ir, and can change which is lowest.", "r²SCAN can choose the wrong magnetic order, or give one to a crystal that really has none."], "caution": "Some of these results are doubtful; see the notes after them.", "values": {"gap_slope_with_pressure_meV_per_GPa": -2.3, "gap_slope_with_log_volume_eV": 0.31, "least_direct_gap_slope_with_log_volume_eV": 0.03, "log_moment_slope_with_log_volume": 0.29, "hydrostatic_bulk_modulus_GPa": 132}, "structure": {"cell": {"a": 4.81, "c": 15.864}, "sites": [["Ca", "3a", 0, 0, 0], ["Ir", "3b", 0, 0, 0.5], ["B", "6c", 0, 0, 0.2363], ["O", "18f", 0.0273, 0.2987, 0.2397]], "relaxed_in": "r²SCAN", "starting_structure": "a calculated one from the Open Quantum Materials Database"}, "ground_state": {"method": "r²SCAN", "program": "The DFT code, and the DFT code for spin–orbit coupling, in r²SCAN's locally collinear form", "energy_above_hull_meV_per_atom": 91, "band_gap_eV": 0.43, "band_gap_with_spin_orbit_eV": 0.54, "magnetic_order": "antiferromagnetic"}, "notes_on_the_results": {"notes": ["With 2% less and more volume (steps of 0.02 in ln V), and the shape and atoms relaxed, in the same magnetic order, the pressure changes by +2.77 and −2.52 GPa, which is a bulk modulus of 132 GPa. Each 1% of volume changes a by 0.16% and c by 0.68%.", "The r²SCAN gap changes by −7 meV when squeezed and by +5 meV when stretched, so dE/d ln V is 0.31 eV and dE/dP is −2.3 meV per GPa.", "The least direct gap changes by −1 meV when squeezed and by 0 meV when stretched, so its dE/d ln V is 0.03 eV and its dE/dP is −0.2 meV per GPa.", "The integral of the spin density's size, which is 0.10 μB per atom, changes by −0.60% when squeezed and by +0.55% when stretched, so d ln m/d ln V is 0.29.", "A slope of under 1 eV in the volume is within the method's error, so even its sign is unsure.", "The remaining notes are on the crystal's structure and ground state.", "Without a U, the gap in r²SCAN of a compound with moments on an open d shell can be several times too narrow.", "Spin–orbit coupling takes the ground state's largest spin moment from 0.49 to 0.11 μB.", "The two runs' gaps are 0.56 eV with the coupling and 0.45 eV without it, and the gap that is given adds that change to the ground state's own.", "With spin–orbit coupling, Ir's spin density can point many ways within each atom, and r²SCAN has no unique form for that. The run with it takes the locally collinear form, which follows the spin's direction at each point. The gap and Ir's spin can depend strongly on that choice, and on the code. The projected form, which is the DFT code's default and takes only the spin along one axis, tends to give narrower gaps, and the multicollinear form wider ones. None is known to be the most accurate."]}, "run_times": {"this_property": ["r²SCAN relaxation in a fixed cell, 9 runs (20 atoms, 192 k-points, spin-polarised): from 19 s (2 steps) to 71 s (5 steps) on 16 vCPUs (Intel Xeon), summing to 6.9 min.", "r²SCAN single point with band energies, 3 runs (20 atoms, 192 k-points, spin-polarised): from 23 s (bands at 96 k-points) to 1.8 min (bands at 97 k-points) on 16 vCPUs (Intel Xeon), summing to 2.8 min.", "Together these used 2.6 vCPU-hours."]}}